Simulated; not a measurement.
{"formula": "C24H16Au2N8Pt", "space_group": "P-1", "property": "effective masses", "method": {"name": "r²SCAN+rVV10 without spin–orbit coupling or phonons, as the bare bands' conductivity masses, averaged over each edge's carriers at 300 K", "program": "The DFT code and BoltzTraP2 26.3.1"}, "notes": ["A carrier's mass is the harmonic mean over directions.", "The distance to the next band is the least at one k-point, among the states within 0.1 eV of the edge.", "A density-of-states mass gives the effective density of states at 300 K, and can lie under the conductivity mass where a band isn't parabolic.", "Spin–orbit coupling on its heavy atoms can change the masses markedly.", "Values are capped at 50 mₑ. A heavier mass is only rough, and the interpolation's noise can make it far too light.", "Coordinates of k are in the reciprocal axes of the conventional cell."], "caution": "Some of these results are doubtful; see the notes after them.", "structure": {"cell": {"a": 6.924, "b": 9.207, "c": 9.148, "alpha": 75.03, "beta": 77.1, "gamma": 79.98}, "sites": [["Pt", "1a", 0, 0, 0], ["Au", "2i", 0.3429, 0.0211, 0.161], ["C", "2i", 0.0908, 0.3007, 0.7852], ["C", "2i", 0.1322, 0.3949, 0.6404], ["C", "2i", 0.1579, 0.0884, 0.6797], ["C", "2i", 0.1809, 0.3339, 0.5115], ["C", "2i", 0.1966, 0.1781, 0.532], ["C", "2i", 0.202, 0.924, 0.7178], ["C", "2i", 0.2485, 0.7162, 0.9206], ["C", "2i", 0.2621, 0.2427, 0.129], ["C", "2i", 0.2881, 0.8377, 0.6111], ["C", "2i", 0.3405, 0.6256, 0.8191], ["C", "2i", 0.3553, 0.6859, 0.6624], ["C", "2i", 0.3934, 0.7983, 0.2316], ["N", "2i", 0.0957, 0.1512, 0.8042], ["N", "2i", 0.1738, 0.8604, 0.8716], ["N", "2i", 0.1963, 0.3686, 0.1249], ["N", "2i", 0.4022, 0.669, 0.2874], ["H", "2i", 0.0564, 0.3452, 0.8876], ["H", "2i", 0.1249, 0.5148, 0.6315], ["H", "2i", 0.2128, 0.4053, 0.3966], ["H", "2i", 0.2372, 0.673, 0.0434], ["H", "2i", 0.2428, 0.1268, 0.4336], ["H", "2i", 0.3062, 0.8887, 0.4888], ["H", "2i", 0.3989, 0.5096, 0.8635], ["H", "2i", 0.423, 0.617, 0.5802]], "relaxed_in": "r²SCAN+rVV10", "starting_structure": "a measured one from the Crystallography Open Database"}, "values": {"electron_mass_mₑ": 1.7, "electron_masses_by_direction_mₑ": {"at 11° from [10−1]": 0.83, "at 19° from the normal to the ac plane": 2.1, "at 22° from [111]": 21}, "electron_density_of_states_mass_mₑ": 3.3, "effective_density_of_conduction_states_at_300_K_per_cm3": 1.5e+20, "conduction_bottom_at": "zone-boundary point k = (0, 0.5, 0.5)", "distance_to_the_next_conduction_band_eV": 0.6, "hole_mass_mₑ": 11, "hole_masses_by_direction_mₑ": {"along a": 5.7, "at 14° from c": 11, "normal to the ac plane": "over 50"}, "hole_density_of_states_mass_mₑ": 7.1, "effective_density_of_valence_states_at_300_K_per_cm3": 4.8e+20, "valence_top_at": "zone-boundary point k = (0.5, 0.5, 0.5)", "distance_to_the_next_valence_band_eV": 0.65}, "ground_state": {"method": "r²SCAN+rVV10", "program": "dft", "energy_above_hull_meV_per_atom": 256, "magnetic_order": "none"}, "notes_on_the_results": {"notes": ["Holes, whose edge lies at the zone-boundary point k = (0.5, 0.5, 0.5): 5.72 mₑ along a, 10.9 at 14° from c and 120 normal to the ac plane, with a harmonic mean of 10.9. Their density-of-states mass, with all bands and valleys, is 7.12 mₑ. At the edge's own wavevector, the next band lies 0.88 eV lower. Among the states within 0.1 eV of the edge, that vertical distance falls to about 0.65 eV.", "The remaining notes are on the crystal's structure and ground state.", "In our tests on crystals of molecules, so narrow a gap in r²SCAN+rVV10 was typically 25 to 40% narrower than HSE06's."], "on_the_method": {"known_error": "We have no test on crystals of molecules or on bands as narrow as its holes', whose masses depend strongly on the functional, and whose real carriers often hop as small polarons."}}, "run_times": {"this_property": ["r²SCAN+rVV10 single point with band energies, 6 runs (51 atoms, 18 k-points): from 12 s (bands at 1 k-point) to 79 s (bands at 320 k-points) on 16 vCPUs, summing to 3.6 min.", "BoltzTraP2, band interpolation and Boltzmann transport (51 atoms, 2 bands, 563 irreducible k-points): 5 s on 4 vCPUs (AMD EPYC).", "Together these used 59 vCPU-minutes."]}}